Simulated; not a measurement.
{"formula": "BiNb3O9", "space_group": "P2_1/m", "property": "vacancy", "of": {"defect": "Nb vacancy", "charge": 0}, "method": {"name": "r²SCAN supercell, relaxed in a fixed cell", "program": "dft", "known_error": "In 25 pure metals the vacancy's energy was 0.3 eV from the measured one on average and up to 1.1 eV off, and five vacancies other than O's in compounds with a gap were 0.2 to 1.1 eV too low; no alloy or metallic compound was checked, and of magnetic compounds only two oxides, whose O vacancies were 0.3 and 0.9 eV too high."}, "notes": ["Only the neutral defect was calculated, though in a crystal with a gap a charged one may cost less.", "An element's sites are numbered in the order in which the structure lists them.", "The values leave out spin–orbit coupling."], "caution": "Some of these results are doubtful; see the notes after them.", "values": {"formation_energy_with_its_atom_put_in_its_element_eV": null, "element_as": null, "change_of_net_moment_muB": null}, "structure": {"cell": {"a": 5.379, "b": 7.533, "c": 8.259, "beta": 92.17}, "sites": [["Bi", "2e", 0.0384, 0.25, 0.4396], ["Nb", "2a", 0, 0, 0], ["Nb", "4f", 0.4756, 0.0073, 0.701], ["O", "2e", 0.0887, 0.25, 0.9833], ["O", "2e", 0.3471, 0.25, 0.6593], ["O", "2e", 0.4348, 0.25, 0.3108], ["O", "4f", 0.1556, 0.5569, 0.7885], ["O", "4f", 0.2651, 0.5386, 0.4662], ["O", "4f", 0.3201, 0.552, 0.1214]], "relaxed_in": "r²SCAN", "starting_structure": "a calculated one from the Alexandria database"}, "ground_state": {"method": "r²SCAN", "program": "dft", "energy_above_hull_meV_per_atom": 13, "magnetic_order": "none"}, "notes_on_the_results": {"notes": ["Those differ slightly, which adds to the error of any difference between the runs, and can by itself fail a check.", "Its energy isn't settled. The crystal itself has a lower form, into which the defect lets it relax. With the atom put back, the supercell of 104 atoms relaxes to 4 meV per atom under the crystal, or 0.46 eV in all. There Nb has moved furthest, by 0.23 Å, and to within 0.1 Å the space group is P2_1. In a supercell of 104 atoms that repeats every 11.2 Å, the calculation gave 13.47 eV for the vacancy on Nb2, against bcc Nb (space group Im-3m). The vacancy is set against the supercell relaxed without it, which lies 0.46 eV under the undistorted crystal. The cell's net moment changed by 1.00 μB. A lone vacancy's energy in this crystal may be very different, so nothing here counts as a value. A learned potential (PET-OMat) gave DFT its first guess. Ten further starting structures for DFT, on one of the sites, had a new bond or two between the vacancy's anions, or one anion moved into the empty site. Those gave no clearly lower form.", "The remaining notes are on the crystal's structure and ground state.", "Without spin–orbit coupling, a wide gap in r²SCAN of an oxide of Bi is typically within about 10% of the measured edge of absorption."]}, "run_times": {"this_property": ["The learned potential PET-OMat, relaxations of a supercell with a vacancy (103 atoms, 2 defect positions): 92 s on 16 vCPUs (Intel Xeon).", "r²SCAN relaxation in a fixed cell, 29 runs (9 k-points): from 1.7 min (103 atoms, 11 steps) to 17 min (103 atoms, spin-polarised, 23 steps) on 16 vCPUs, summing to 2.5 h.", "r²SCAN single point, 34 runs: from 59 s to 3.1 min (both of those: 103 atoms, 9 k-points, spin-polarised) on 16 vCPUs, summing to 65 min.", "r²SCAN single point, 2 runs (26 atoms): 19 s (36 k-points) and 24 s (48 k-points) on 4 vCPUs (Intel Xeon).", "r²SCAN single point (103 atoms, 9 k-points, spin-polarised): 7.6 min on 16 vCPUs (Intel Xeon).", "Together these used 60 vCPU-hours.", "Its runs, timed or not, include those on the perfect crystal, but not any shared ones behind its element's energy."]}}